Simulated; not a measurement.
{"formula": "Ca2Sb2S5", "space_group": "P2_1/c", "property": "point defect", "of": {"defect": "F on S's site", "site": ["S", "4e", 0.4998, 0.0111, 0.6534]}, "method": {"name": "HSE06 supercell at one k-point, with the atoms held where r²SCAN+rVV10 left them after a search in PBEsol, and corrected for its size", "program": "VASP 6.6.1, with our DFT code for the band gap and the permittivities, and pydefect 0.10.1 for the correction"}, "notes": ["Only the nearest neighbours are listed, so longer bonds may be left out.", "The remaining notes are on the crystal's structure and ground state.", "The gap in r²SCAN+rVV10 is typically 20 to 30% too narrow, by our tests."], "values": {"host_band_gap_eV": 2.14, "stable_charges": [1, -1], "transition_levels": [{"charges": "+1/-1", "above_valence_band_eV": 1.22, "below_conduction_band_eV": 0.92}]}, "structure": {"cell": {"a": 15.04, "b": 5.689, "c": 11.33, "beta": 111.17}, "sites": [["Ca", "4e", 0.1059, 0.2211, 0.3068], ["Ca", "4e", 0.3342, 0.231, 0.1672], ["Sb", "4e", 0.124, 0.7421, 0.5721], ["Sb", "4e", 0.3846, 0.6596, 0.9467], ["S", "4e", 0.0976, 0.7225, 0.2754], ["S", "4e", 0.1209, 0.191, 0.0633], ["S", "4e", 0.2983, 0.7309, 0.1581], ["S", "4e", 0.3044, 0.2206, 0.4033], ["S", "4e", 0.4998, 0.0111, 0.6534]], "relaxed_in": "r²SCAN+rVV10", "starting_structure": "a measured one from the Crystallography Open Database"}, "ground_state": {"method": "r²SCAN+rVV10", "program": "our DFT code", "energy_above_hull_meV_per_atom": 1, "magnetic_order": "none"}, "notes_on_the_results": {"notes": ["Charges from +1 to −1 were calculated, in a supercell of 72 atoms whose images lie 11.4 Å apart. There, at one mean-value k-point, away from Γ, VASP relaxed 14 defect structures with PBEsol, and then, with r²SCAN+rVV10, the best at each charge that the defect held. A relaxation stops, often at its first step in the second functional, once it is predicted to gain under 4 meV more in the first or 8 meV in the second, and that gain is counted. One that runs out of steps may have up to 50 meV left. The size correction (after Kumagai and Oba) uses a static permittivity of 12.1 to 19.0 by axis. Of three sites it is on the one that is lowest at a charge of +1, by 0.07 and 0.43 eV in PBEsol. Its other charges were started only there, and on another site its levels may differ. Of the five sites that S has, only three were calculated.", "VASP then ran HSE06 on four of the defect's structures and on the perfect cell, with the atoms held. Those are the states that were stable in r²SCAN or might become so, and the hybrid hasn't tested any other charge. The valence-band top is the perfect cell's highest level, moved by r²SCAN's step from its k-point to the true top, and the gap of 2.1 eV is HSE06's by our DFT code. These values leave out spin–orbit coupling, which narrows the ground state's gap by 0.05 eV.", "As the Fermi level rises through the gap, the defect's charge goes from +1 to −1. (+1/−1) lies 1.22 eV above the valence-band top and 0.92 eV below the conduction-band bottom. It takes more than one electron at once (negative U), and there the charge 0 lies 0.40 eV higher.", "Counting from the valence-band top, the study from r²SCAN+rVV10's energies, in the same gap, has (+1/−1) at 1.11 eV.", "At a charge of +1, it has 2 Ca at 2.24 Å, where S had 2 Sb at 2.54 Å and 2 Ca at 2.94 Å (of which 2 Sb are now 3.24 to 3.34 Å away), and lies 0.4 Å off the site. At a charge of −1, it has 2 Ca at 2.22 Å, where S had 2 Sb at 2.54 Å and 2 Ca at 2.94 Å (of which 2 Sb are now 3.39 to 3.43 Å away), and lies 1.3 Å off the site."], "on_the_method": {"known_error": "Twenty donors' levels were 0.13 eV from measured ones on average, but the eight deeper than 0.1 eV were 0.3 off and the worst 1.2."}}, "run_times": {"this_property": ["Our DFT code, r²SCAN single point (36 atoms, 12 k-points): 28 s on 4 vCPUs (AMD EPYC).", "Our DFT code, r²SCAN single point (36 atoms, 48 k-points): 23 s on 16 vCPUs (AMD EPYC).", "Our DFT code, r²SCAN single point with band energies, 6 runs (36 atoms, 12 k-points): from 13 s (bands at 10 k-points) to 52 s (bands at 60 k-points) on 16 vCPUs (AMD EPYC), summing to 2.6 min.", "Our DFT code, HSE06 single point with band energies (36 atoms, 12 k-points, bands at 2 k-points): 3.6 min on 32 vCPUs (Intel Xeon).", "Our DFT code, r²SCAN single point with band energies (36 atoms, 30 k-points, bands at 4 k-points): 25 s on 16 vCPUs (Intel Xeon).", "Our DFT code, r²SCAN DFPT Γ-point phonons, permittivity and Born charges with their ground state (36 atoms, 18 k-points): 92 min on 16 vCPUs (Intel Xeon).", "pydefect, finite-size charge corrections, 22 runs: 2 to 3 s each on 4 vCPUs, summing to 51 s.", "Its runs, timed or not, include those on the perfect crystal, and the semilocal search for the defect's structures."]}}